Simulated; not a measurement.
{"formula": "La4AuGa", "space_group": "P2_1/m", "property": "orbital make-up of the electronic states", "method": {"name": "r²SCAN, with Löwdin's projections of the states", "program": "our DFT code", "known_error": "In our tests on 61 crystals, our DFT code and VASP agreed within 0.05 eV on a centre and 1 point on a share nine times in ten, but another choice of orbitals often changes a share by 10 to 60% of itself, and typically moves a centre by 0.1 eV, or by 0.3 for an early metal's d and 0.7 for a metal's p."}, "notes": ["Our DFT code projects the states on free atoms' orbitals, made orthogonal by Löwdin's method, and our own script averages over energy, so counts and shares are approximate.", "A shell's centre is the mean energy of the middle 80% of its filled states, over all its element's atoms, and its marks are the means around their 10% and 90% points. Its count includes its share of the bonds, so a formally empty shell has one too.", "Energies are from the Fermi level, and states are counted down to −12 eV, or −17 for La 5d, Ga 4s and Ga 4p. A shell may have gaps between its marks, so its centre is a mean and needn't be a level. Weight in a distant band can pull a mark far out, and the centre too.", "Densities of states are of both spins, and are converged to about 5%, except beside narrow peaks and in dips. Those at the Fermi level are averaged over about 0.1 eV, so beside a steep edge they take in its tail.", "The rest of the states lies in shells that aren't named, such as most elements' outer s, or in no orbital, as between the atoms. Most metals' empty p shells aren't projected on, so their neighbours' counts and shares take in part of that weight.", "The d shell of La is wide enough to take in part of the neighbours' states, so its weight in the filled states and at the Fermi level can be too high.", "The f shell of La is empty in the free atom, so its count is mixed in from other states, and its weight in the filled states and at the Fermi level depends much on the projection.", "These states are calculated without spin–orbit coupling, which would split Au 5d."], "caution": "The crystal's structure or ground state is in some doubt; see the notes after the results.", "values": {"filled_shells": {"La 5d": {"electrons_per_atom": 2.3, "centre_eV": -1.33, "lower_mark_eV": -4.8, "upper_mark_eV": -0.2}, "La 4f": {"electrons_per_atom": 0.1, "centre_eV": -1.1, "lower_mark_eV": -4.5, "upper_mark_eV": -0.1}, "Au 5d": {"electrons_per_atom": 9.5, "centre_eV": -4.85, "lower_mark_eV": -5.1, "upper_mark_eV": -4.5}, "Ga 4s": {"electrons_per_atom": 1.2, "centre_eV": -5.82, "lower_mark_eV": -6.1, "upper_mark_eV": -4.9}, "Ga 4p": {"electrons_per_atom": 2.1, "centre_eV": -1.31, "lower_mark_eV": -2.0, "upper_mark_eV": -0.5}}, "states_at_the_fermi_level_per_eV_per_atom": 0.96, "mean_states_per_eV_per_atom_in_ranges_from_the_fermi_level": {"−1.5 to 0 eV": 0.97, "−0.3 to 0 eV": 0.91, "0 to 0.3 eV": 1.08, "0 to 1.5 eV": 1.3}, "shares_at_the_fermi_level_percent": {"La 5d": 73, "La 4f": 7, "Ga 4p": 6, "Au 5d": 1, "the rest": 12}, "states_at_the_fermi_level_per_eV_per_atom_of_its_element": {"La 5d": 1.04, "La 4f": 0.11, "Au 5d": 0.078, "Ga 4s": 0.025, "Ga 4p": 0.35}}, "structure": {"cell": {"a": 6.06, "b": 6.76, "c": 9.173, "beta": 103.9}, "sites": [["La", "2e", 0.1986, 0.25, 0.0524], ["La", "2e", 0.6919, 0.25, 0.66], ["La", "4f", 0.2242, 0.5148, 0.6905], ["Au", "2e", 0.662, 0.25, 0.9817], ["Ga", "2e", 0.2635, 0.25, 0.3976]], "relaxed_in": "r²SCAN", "starting_structure": "a calculated one from the Alexandria database"}, "ground_state": {"method": "r²SCAN", "program": "our DFT code", "energy_above_hull_meV_per_atom": 85, "magnetic_order": "ferromagnetic", "kind_of_order_is_decided_in_this_method": false}, "notes_on_the_results": {"notes": ["Within 1.5 eV of the Fermi level the density of states, per eV and atom and averaged over about 0.1 eV, is highest (1.82) at the upper end of that range. Within 1.5 eV of the Fermi level it is lowest (0.55) at −1.35 eV.", "The remaining notes are on the crystal's structure and ground state.", "Started from a learned potential's guess instead, DFT relaxes the crystal into another form, with space group P2_1/m and 29.77 Å³ per atom, which is 32 meV per atom lower, and which the energy above the hull doesn't count.", "DFT often gives a metal weak moments that the real one lacks, so this one's may not be real."]}, "run_times": {"this_property": ["Our DFT code, r²SCAN single point with density of states, 2 runs (12 atoms, 144 k-points, 880-point k-mesh for the density of states, spin-polarised): 2.9 to 4.2 min each on 16 vCPUs (AMD EPYC)."]}}